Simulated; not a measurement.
{"formula": "YCoO3", "space_group": "Pnma", "property": "spin–orbit splittings at the band edges", "method": {"name": "r²SCAN with spin–orbit coupling", "program": "dft", "known_error": "In our tests on 11 semiconductors with no atom heavier than tellurium, r²SCAN's split-off energies were typically 5% under the measured ones (in Carrier and Wei, arXiv:cond-mat/0403409), while its gaps are usually too narrow, and its spin splittings have had only one test against measurement (Sakano et al., arXiv:1205.3005)."}, "notes": ["The bands, and so the gap, were made self-consistent with spin–orbit coupling, with no atom moved.", "The crystal has an inversion, which with time reversal keeps every level twofold, so no band's spins are split.", "The remaining notes are on the crystal's structure and ground state.", "A real form can lie above another if it is made at high pressure or temperature. DFT can also misrank two forms, as r²SCAN puts rutile above anatase, and hcp Co above bcc.", "In a compound of low-spin Fe, Co or Ni without moments, the gap in r²SCAN+U can be too wide as well as too narrow."], "caution": "The crystal's structure or ground state is in some doubt; see the notes after the results.", "structure": {"cell": {"a": 5.405, "b": 7.372, "c": 5.144}, "sites": [["Y", "4c", 0.0678, 0.25, 0.4825], ["Co", "4a", 0, 0, 0], ["O", "4c", 0.4737, 0.25, 0.5961], ["O", "8d", 0.2004, 0.5488, 0.6956]], "relaxed_in": "r²SCAN+U (U = 2.3 eV on Co)", "starting_structure": "a calculated one from the Materials Project"}, "values": {"r²SCAN_gap_without_the_coupling_eV": 1.02, "r²SCAN_gap_with_the_coupling_eV": 1.01, "valence_top_at": "Γ", "conduction_bottom_at": "Γ", "valence_spin_splitting_meV": 0, "valence_spin_splitting_coefficient_α_eV_Å": 0, "conduction_spin_splitting_meV": 0, "conduction_spin_splitting_coefficient_α_eV_Å": 0}, "ground_state": {"method": "r²SCAN+U", "program": "dft", "energy_above_hull_meV_per_atom": 17, "magnetic_order": "none"}, "notes_on_the_results": {"notes": ["Without the coupling, the conduction edge at Γ has three levels within 173 meV. With it, the second pair of levels there lies 34 meV higher than the first, and the third 173 meV higher. The closest fit to one threefold level has a split-off energy of 5.4 meV. That doesn't count as a value, since unrelated levels can fit so small an energy by chance.", "Without the coupling, the valence edge isn't a threefold level that lies clear of the other bands, so it gets no split-off energy.", "The remaining notes are on the crystal's structure and ground state.", "The crystal's relaxation began in space group P-1 with 20 atoms in the primitive cell, and ended within 0.03 Å of the higher symmetry of space group Pnma.", "The crystal lies 17 meV per atom above another structure of this formula, one from our own calculations in space group P2_1/m."]}, "run_times": {"this_property": ["r²SCAN single point, 2 runs (20 atoms): 10 s (54 k-points) and 24 s (200 k-points) on 4 vCPUs (AMD EPYC).", "r²SCAN single point with band energies (20 atoms, 54 k-points, bands at 80 k-points): 11 s on 16 vCPUs (AMD EPYC).", "r²SCAN single point with band energies (20 atoms, 54 k-points, bands at 24 k-points): 14 s on 4 vCPUs (AMD EPYC).", "r²SCAN+SOC single point with band energies (20 atoms, 54 k-points, with a search for the band edges over many further k-points): 14 s on 16 vCPUs (AMD EPYC).", "Together these used 9.9 vCPU-minutes."]}}